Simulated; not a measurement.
{"formula": "Na3SbS4", "space_group": "I-43m", "property": "spin–orbit splittings at the band edges", "method": {"name": "r²SCAN with spin–orbit coupling", "program": "dft", "known_error": "In our tests on 11 semiconductors with no atom heavier than tellurium, r²SCAN's split-off energies were typically 5% under the measured ones (in Carrier and Wei, arXiv:cond-mat/0403409), while its gaps are usually too narrow, and its spin splittings have had only one test against measurement (Sakano et al., arXiv:1205.3005)."}, "notes": ["The bands, and so the gap, were made self-consistent with spin–orbit coupling, with no atom moved.", "The remaining notes are on the crystal's structure and ground state.", "The gap in r²SCAN is typically 20 to 30% too narrow, by our tests."], "values": {"r²SCAN_gap_without_the_coupling_eV": 2.43, "r²SCAN_gap_with_the_coupling_eV": 2.42, "valence_top_at": "H", "conduction_bottom_at": "H", "valence_split_off_energy_eV": 0.044, "valence_spin_splitting_meV": 0, "conduction_spin_splitting_meV": 0, "conduction_spin_splitting_coefficient_α_eV_Å": "under 0.05"}, "structure": {"cell": {"a": 7.177}, "sites": [["Na", "6b", 0, 0.5, 0.5], ["Sb", "2a", 0, 0, 0], ["S", "8c", 0.1887, 0.1887, 0.1887]], "relaxed_in": "r²SCAN", "starting_structure": "a calculated one from the Materials Project"}, "ground_state": {"method": "r²SCAN", "program": "dft", "energy_above_hull_meV_per_atom": 5, "magnetic_order": "none"}, "notes_on_the_results": {"notes": ["Without the coupling, the valence edge at H is a threefold level. With it, the edge there is fourfold, counting spins, and a twofold level lies 44 meV lower, which is the split-off energy.", "Without the coupling, the conduction edge isn't a threefold level that lies clear of the other bands, so it gets no split-off energy.", "Spins at the valence edge: the band's two branches lie within 1 meV of each other. At H the level is fourfold, or nearly, so no one linear coefficient describes it.", "Spins at the conduction edge: the band's two branches lie within 1 meV of each other. Near H they have no splitting that is linear in k, or one with a coefficient under 0.05 eV Å.", "The remaining notes are on the crystal's structure and ground state.", "The crystal lies 5 meV per atom above another structure of this formula, a measured one (COD 4518779) in space group P-42_1c."]}, "run_times": {"this_property": ["r²SCAN+SOC single point with band energies (8 atoms, 4×4×4 k-mesh, with a search for the band edges over many further k-points): 10 s on 16 vCPUs (AMD EPYC)."]}}